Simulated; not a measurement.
{"formula": "CsKZnI4", "space_group": "P2_1/m", "property": "orbital make-up of the electronic states", "method": {"name": "r²SCAN+rVV10, with Löwdin's projections of the states", "program": "our DFT code", "known_error": "In our tests on 61 crystals, our DFT code and VASP agreed within 0.05 eV on a centre and 1 point on a share nine times in ten, but another choice of orbitals often changes a share by 10 to 60% of itself, and typically moves a centre by 0.1 eV, or by 0.3 for an early metal's d and 0.7 for a metal's p."}, "notes": ["Our DFT code projects the states on free atoms' orbitals, made orthogonal by Löwdin's method, and our own script averages over energy, so counts and shares are approximate.", "A shell's centre is the mean energy of the middle 80% of its filled states, over all its element's atoms, and its marks are the means around their 10% and 90% points. Its count includes its share of the bonds, so a formally empty shell has one too.", "In our tests against measurement (in arXiv:1505.05245 and arXiv:2007.11150), r²SCAN put the d states of Zn and Cd 1.6 to 3.2 eV too high.", "Energies are from the valence-band top, and states are counted down to −17 eV. A shell may have gaps between its marks, so its centre is a mean and needn't be a level. Weight in a distant band can pull a mark far out, and the centre too.", "The shares of the highest filled and the lowest empty state are means over any states that are degenerate with them. Those within 0.3 eV can differ, since a flatter band nearby can outweigh that state.", "The empty d shell of Cs isn't projected on, so the other atoms' shares take in part of that weight.", "These states are calculated without spin–orbit coupling, which would split Cs 5p and I 5p.", "The remaining notes are on the crystal's structure and ground state.", "The gap of a halide in r²SCAN+rVV10 is typically 25 to 35% too narrow, by our tests.", "With spin–orbit coupling a gap in r²SCAN+rVV10 is usually too narrow, so it needn't be nearer the real one than the gap without."], "caution": "Some of these results are doubtful; see the notes after them.", "values": {"filled_shells": {"Cs 5p": {"electrons_per_atom": 6.0, "centre_eV": -7.47, "lower_mark_eV": -7.5, "upper_mark_eV": -7.4}, "K 3p": {"electrons_per_atom": 6.0, "centre_eV": -12.86, "lower_mark_eV": -12.9, "upper_mark_eV": -12.8}, "Zn 3d": {"electrons_per_atom": 10.0, "centre_eV": -6.02, "lower_mark_eV": -6.1, "upper_mark_eV": -6.0}, "I 5p": {"electrons_per_atom": 5.6, "centre_eV": -1.2, "lower_mark_eV": -2.7, "upper_mark_eV": -0.4}}, "shares_within_0.3_eV_of_the_valence_band_top_percent": {"I 5p": 97, "Zn 3d": 1, "the rest": 1}, "shares_within_0.3_eV_of_the_conduction_band_bottom_percent": {"I 5p": 25, "the rest": 75}, "shares_of_the_highest_filled_state_percent": {"I 5p": 97, "Zn 3d": 2, "the rest": 1}, "shares_of_the_lowest_empty_state_percent": {"I 5p": 21, "the rest": 79}}, "structure": {"cell": {"a": 7.286, "b": 8.125, "c": 10.764, "beta": 111.84}, "sites": [["Cs", "2e", 0.2141, 0.25, 0.4186], ["K", "2e", 0.3012, 0.25, 0.959], ["Zn", "2e", 0.685, 0.25, 0.796], ["I", "2e", 0.8912, 0.25, 0.6445], ["I", "2e", 0.8901, 0.25, 0.0527], ["I", "4f", 0.457, 0.5091, 0.7434]], "relaxed_in": "r²SCAN+rVV10", "starting_structure": "a calculated one from the Alexandria database"}, "ground_state": {"method": "r²SCAN+rVV10", "program": "our DFT code", "energy_above_hull_meV_per_atom": 0, "magnetic_order": "none"}, "notes_on_the_results": {"notes": ["The highest energy at which Cs 5p holds most of the states is −7.40 eV, and the next band begins 1.30 eV above that. The highest energy at which K 3p holds most of the states is −12.80 eV, and the next band begins 0.85 eV above that.", "The rest of the states lies in shells that aren't named, such as most elements' outer s, or in no orbital, as between the atoms. At the conduction-band bottom it is so large that the named shells are a poor description. Most metals' empty p shells aren't projected on, so their neighbours' counts and shares take in part of that weight."]}, "run_times": {"this_property": ["Our DFT code, r²SCAN+rVV10 single point with density of states (14 atoms, 36 k-points, 336-point k-mesh for the density of states): 87 s on 16 vCPUs (Intel Xeon)."]}}